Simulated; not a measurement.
{"formula": "Ir2GaAl", "space_group": "P4/mmm", "property": "Mössbauer parameters", "of": {"nucleus": "193Ir"}, "method": {"name": "r²SCAN", "program": "dft", "known_error": "These runs use's own PAW data, which differ from the ground state's."}, "notes": ["Spin–orbit coupling is left out, which can move the gradients at and beside Ir. In our tests it moved some heavy elements' by next to nothing, and Bi's in Bi₂Se₃ by over half."], "values": {"sites": {"Ir": {"isomer_shift_mm_per_s": -0.91, "quadrupole_splitting_mm_per_s": -0.07, "Vzz_1e21_V_per_m2": -0.48, "asymmetry": 0, "Vzz_axis": "along c"}}}, "structure": {"cell": {"a": 3.009, "c": 6.017}, "sites": [["Ir", "2g", 0, 0, 0.2522], ["Ga", "1c", 0.5, 0.5, 0], ["Al", "1d", 0.5, 0.5, 0.5]], "relaxed_in": "r²SCAN", "starting_structure": "a calculated one from the Alexandria database"}, "ground_state": {"method": "r²SCAN", "program": "dft", "energy_above_hull_meV_per_atom": 11, "magnetic_order": "none"}, "notes_on_the_results": {"notes": ["The parameters are for atoms at rest. Velocities are for the γ ray of 73 keV. The splitting has the sign of eQVzz, for the ground level's tabulated quadrupole moment Q of +751 mb (Stone, IAEA, INDC(NDS)-0833, 2021).", "At Ir, a coarser mesh of k-points changes the quadrupole splitting by 0.01 mm/s.", "By Löwdin's projections in the DFT code, Ir's d orbitals hold 8.18 electrons, and dxy + dx²−y² − (dxz + dyz)/2 − dz² is 0.00, with z along the axis of Vzz. These counts move charge from anions to cations, so they compare only between sites with like neighbours, and to about 0.03 electron. A positive imbalance makes Vzz more positive, but uneven p orbitals, which aren't counted, often outweigh it.", "The isomer shift is against Ir metal, from the density at the nucleus by a straight line that is fitted to the measured shifts of 7 sites. So few sites make the known error itself unsure, and five of them are complex ions, which we calculated in salts of our own choice."]}, "run_times": {"this_property": ["r²SCAN single point with electric field gradients (4 atoms, 17,576 k-points): 63 s on 4 vCPUs (Intel Xeon).", "r²SCAN single point with electric field gradients on a coarser k-mesh as a check (4 atoms, 7,056 k-points): 14 s on 4 vCPUs (Intel Xeon).", "r²SCAN single point (4 atoms, 3,872 k-points): 15 s on 4 vCPUs (AMD EPYC).", "Together these used 6.1 vCPU-minutes."]}}